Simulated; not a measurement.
{"formula": "Ba2TbNbO6", "space_group": "I4/m", "property": "relaxed structure and ground state", "method": {"name": "revPBE", "program": "our DFT code", "in_general": "The crystal is relaxed with density functional theory in our DFT code, a plane-wave PAW code, using revPBE, a GGA functional, with spin. DFT starts from a learned potential's guess (PET-MAD or PET-OMat) where that lies near the starting structure, and from the starting structure too where the guess goes far. A few collinear magnetic orders are tried wherever a moment survives, and the relaxation keeps the starting symmetry unless such an order lowers it. All this is at 0 K, for perfectly ordered crystals, without zero-point energy, spin–orbit coupling, a Hubbard U or long-range dispersion forces.", "caveats": ["Holding 4f in the core can leave false steps in formation energy against La and Lu, which keep it in the valence. We haven't measured them in revPBE. A frozen 4f shell overstates the lanthanides' contraction. In our r²SCAN tests against measured cells, insulators' volumes were typically 2% too large with Pr or Nd and 1 to 2% too small with Dy to Tm, against 0.5% too large with Y, La or Lu.", "Tb's filled 4f level can really lie above the anions' bands, and narrow the gap greatly. Tb₂O₃'s measured optical gap is 3.8 eV (quoted by Gillen et al., arXiv:1208.0503), while in our test HSE06 gave 5.1 with that shell frozen.", "Our PAW files hold the 4f electrons of Tb in the core, as those of a trivalent ion, so its 4f moments and levels are left out unless a method treats that shell by name."]}, "notes": ["Tb is calculated as trivalent, with its 4f electrons held in the core, so their moment and levels are left out. Its PAW file is pslibrary's, regenerated by Quantum ESPRESSO 7.5's atomic code with an added f projector that was set by agreement with VASP."], "values": {"volume_Å3_per_atom": 15.78, "density_g_per_cm3": 6.55, "formation_energy_eV_per_atom": -2.921, "band_gap_eV": 3.1, "least_direct_gap_eV": 3.1, "magnetic_order_without_4f_moments": "none"}, "structure": {"cell": {"a": 6.05, "c": 8.623}, "sites": [["Ba", "4d", 0, 0.5, 0.25], ["Tb", "2a", 0, 0, 0], ["Nb", "2b", 0, 0, 0.5], ["O", "4e", 0, 0, 0.2654], ["O", "8h", 0.2326, 0.2993, 0]], "relaxed_in": "revPBE", "starting_structure": "a measured one from the Crystallography Open Database", "before_relaxation": {"space_group": "I4/m", "cell": {"a": 5.984, "c": 8.482}, "sites": [["Ba", "4d", 0, 0.5, 0.25], ["Tb", "2a", 0, 0, 0], ["Nb", "2b", 0, 0, 0.5], ["O", "4e", 0, 0, 0.271], ["O", "8h", 0.242, 0.292, 0]]}}, "measured": ["Measured at an unlisted temperature: a = 5.984 Å and c = 8.482 Å (Fu and IJdo, Journal of Solid State Chemistry 179, 1022, 2006; COD 1528501). The relaxed volume is 3.9% larger. In the measured cell, the relaxed fractional coordinates put every atom within 0.08 Å of its measured place."], "notes_on_the_results": {"notes": ["Relaxed Ba₂TbNbO₆: space group I4/m, 10 atoms in the primitive cell, 15.78 Å³ per atom, 6.55 g/cm³", "Neighbours: Ba has 12 O (4 at 2.85, 4 at 3.03 and 4 at 3.25 Å) [BaO₁₂ cuboctahedron]. Tb has 6 O at 2.29 Å [TbO₆ octahedron]. Nb has 6 O at 2.02 Å [NbO₆ octahedron]. O1 has 1 Nb at 2.02 Å, 1 Tb at 2.29 Å and 4 Ba at 3.03 Å. O2 has 1 Nb at 2.02 Å, 1 Tb at 2.29 Å and 4 Ba (2 at 2.85 and 2 at 3.25 Å). The shortest Ba–Tb distance is 3.71 Å and Ba–Nb 3.71 Å.", "Formation energy: −2.921 eV per atom, from bcc Ba (space group Im-3m), hcp Tb (space group P6_3/mmc), bcc Nb (space group Im-3m) and O₂ molecules.", "Holding 4f in the core can leave false steps in formation energy against La and Lu, which keep it in the valence. We haven't measured them in revPBE. A frozen 4f shell overstates the lanthanides' contraction. In our r²SCAN tests against measured cells, insulators' volumes were typically 2% too large with Pr or Nd and 1 to 2% too small with Dy to Tm, against 0.5% too large with Y, La or Lu. Tb's filled 4f level can really lie above the anions' bands, and narrow the gap greatly. Tb₂O₃'s measured optical gap is 3.8 eV (quoted by Gillen et al., arXiv:1208.0503), while in our test HSE06 gave 5.1 with that shell frozen.", "Magnetism: no moments survive from a start with parallel spins. Tb's 4f moment is left out, since its 4f electrons are held in the core.", "Band gap (revPBE): 3.10 eV, direct, at the zone-boundary point k = (0.5, 0.5, 0). The valence bands are as high at the zone-boundary point k = (0, 0, 1), to within 0.01 eV. Here k is in the reciprocal axes of the conventional cell."]}, "run_times": {"this_calculation": ["Our DFT code, revPBE single point, 2 runs (10 atoms): 6 s (6×6×6 k-mesh) and 7 s (4×4×4 k-mesh, spin-polarised) on 4 vCPUs (AMD EPYC).", "Our DFT code, revPBE relaxation (10 atoms, 4×4×4 k-mesh, 6 steps): 15 s on 4 vCPUs (AMD EPYC).", "Our DFT code, revPBE single point with band energies, 2 runs (10 atoms, 4×4×4 k-mesh): 6 s (bands at 35 k-points) and 7 s (bands at 75 k-points) on 4 vCPUs (AMD EPYC).", "Together these used 2.7 vCPU-minutes."]}}